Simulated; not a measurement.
{"formula": "Ag2SeO3", "space_group": "P2_1/c", "property": "self-trapping of a carrier as a small polaron", "of": {"carrier": "electron"}, "method": {"name": "r²SCAN supercell at one k-point, searched from several distortions in PBEsol, with the carrier's self-interaction avoided by taking its energy from an orbital of the distorted, neutral cell and its forces from a run with a twentieth of it", "program": "VASP 6.6.1, with our DFT code for the permittivities", "known_error": "In 34 cases in oxides and halides, of which only three were free holes, it agreed with measurement on whether a carrier traps itself."}, "notes": ["A starting distortion around a single atom was calculated for Ag, and for no other element.", "Only a few of the crystal's bonds and sites were distorted, so a trap elsewhere isn't ruled out.", "The remaining notes are on the crystal's structure and ground state.", "r²SCAN puts Cu's and Ag's filled d levels too high, so such a compound's gap is typically 0.8 to 1.5 eV too narrow, and can close."], "structure": {"cell": {"a": 4.821, "b": 10.358, "c": 6.986, "beta": 89.7}, "sites": [["Ag", "4e", 0.2293, 0.0848, 0.1271], ["Ag", "4e", 0.2217, 0.7492, 0.0965], ["Se", "4e", 0.2515, 0.0924, 0.6578], ["O", "4e", 0.1034, 0.6064, 0.8557], ["O", "4e", 0.2739, 0.5347, 0.313], ["O", "4e", 0.3124, 0.2186, 0.812]], "relaxed_in": "r²SCAN", "starting_structure": "a calculated one from the Materials Project"}, "values": {"trapping_energy_eV": 0.0}, "ground_state": {"method": "r²SCAN", "program": "our DFT code", "energy_above_hull_meV_per_atom": 0, "magnetic_order": "none"}, "notes_on_the_results": {"notes": ["The supercell has 96 atoms, and its images lie 11.9 Å apart. In that cell, at one mean-value k-point, away from Γ, VASP relaxed three starting distortions with PBEsol, in which none bound the electron, and then the likeliest of them with r²SCAN. In r²SCAN, at that k-point, the undistorted cell's lowest empty orbital is 57% on Ag, 33% on O and 10% on Se, counting only what lies within spheres about the atoms, which would miss much of it if it is s-like.", "No self-trapped electron was found. From the likeliest starting structure it spread too far to count as localised in both functionals, even when the forces that it exerts on the atoms were artificially increased. So the trapping energy is given as 0. A large polaron, wider than the cell, isn't ruled out."]}, "run_times": {"this_property": ["Our DFT code, r²SCAN single point (24 atoms, 36 k-points): 17 s on 4 vCPUs (AMD EPYC).", "Our DFT code, r²SCAN DFPT Γ-point phonons, permittivity and Born charges with their ground state (24 atoms, 48 k-points, further k-points of its own for the field's response): 2.4 min on 16 vCPUs (AMD EPYC)."]}}